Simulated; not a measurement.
{"formula": "CaScZrPt2", "space_group": "I-4m2", "property": "Bader charges", "method": {"name": "r²SCAN, with Bader's analysis of the density", "program": "our DFT code", "known_error": "In our tests on over 100 crystals, our DFT code's and VASP's mean charges of an element differed by 0.01 e in the median, and by about 0.3 e at most, in perchlorates, where our DFT code's match a calculation with all the electrons."}, "notes": ["A Bader charge is not an oxidation state: in a salt it's usually smaller, and in an alloy it also counts how the atoms share the space.", "Our own script averages the atoms' charges, and gives any maximum of the density on a bond between two like atoms of a non-metal or metalloid to those atoms.", "Electrons between the atoms, as in an electride, count as an atom's unless the density has a maximum there.", "The values leave out spin–orbit coupling."], "values": {"mean_charges_e": {"Ca": 1.41, "Sc": 1.52, "Zr": 1.45, "Pt": -2.19}, "mean_basin_volumes_Å3": {"Ca": 15.3, "Sc": 11.8, "Zr": 16.6, "Pt": 35.0}}, "structure": {"cell": {"a": 4.549, "c": 11}, "sites": [["Ca", "2a", 0, 0, 0], ["Sc", "2c", 0, 0.5, 0.25], ["Zr", "2d", 0, 0.5, 0.75], ["Pt", "4e", 0, 0, 0.3816]], "relaxed_in": "r²SCAN", "starting_structure": "a calculated one from the Alexandria database"}, "ground_state": {"method": "r²SCAN", "program": "our DFT code", "energy_above_hull_meV_per_atom": 53, "magnetic_order": "none"}, "run_times": {"this_property": ["Our DFT code, r²SCAN single point with Bader charges (5 atoms, 864 k-points): 25 s on 4 vCPUs (AMD EPYC)."]}}